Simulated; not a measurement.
{"formula": "La2Te5O13", "space_group": "P-1", "property": "electric field gradients and quadrupole couplings", "method": {"name": "r²SCAN+rVV10", "program": "dft", "known_error": "In our tests on 74 crystals, 83 quadrupole couplings of various elements lay typically 10% from the measured ones, and within 25% four times in five, though small ones can be far off."}, "notes": ["The gradients are for atoms at rest. Vzz is the tensor's principal value of largest size. A coupling is the size of eQVzz/h, for the isotope's tabulated quadrupole moment Q (Stone, IAEA, INDC(NDS)-0833, 2021). A site's number counts its element's sites in the structure's order.", "Spin–orbit coupling is left out, which can move the gradients at and beside Te. In our tests it moved some heavy elements' by next to nothing, and Bi's in Bi₂Se₃ by over half.", "The remaining notes are on the crystal's structure and ground state.", "The gap in r²SCAN+rVV10 is typically 20 to 30% too narrow, by our tests."], "structure": {"cell": {"a": 7.285, "b": 8.778, "c": 10.681, "alpha": 89.38, "beta": 86.69, "gamma": 74.93}, "sites": [["La", "2i", 0.0129, 0.2574, 0.2591], ["La", "2i", 0.4472, 0.4778, 0.3206], ["Te", "2i", 0.1127, 0.3489, 0.6091], ["Te", "2i", 0.1412, 0.7992, 0.1327], ["Te", "2i", 0.2959, 0.3789, 0.9798], ["Te", "2i", 0.2879, 0.8862, 0.474], ["Te", "2i", 0.4179, 0.9056, 0.8054], ["O", "2i", 0.0283, 0.0083, 0.1755], ["O", "2i", 0.0774, 0.3319, 0.0504], ["O", "2i", 0.0572, 0.2808, 0.7794], ["O", "2i", 0.0692, 0.823, 0.527], ["O", "2i", 0.1176, 0.4897, 0.394], ["O", "2i", 0.2316, 0.4895, 0.679], ["O", "2i", 0.3069, 0.7561, 0.264], ["O", "2i", 0.3096, 0.7353, 0.7941], ["O", "2i", 0.3347, 0.5072, 0.1093], ["O", "2i", 0.3305, 0.9814, 0.629], ["O", "2i", 0.35, 0.2072, 0.2719], ["O", "2i", 0.4592, 0.6861, 0.4927], ["O", "2i", 0.4799, 0.1886, 0.017]], "relaxed_in": "r²SCAN+rVV10", "starting_structure": "a guess, made by putting other elements into another crystal's structure, and relaxing or resizing it with learned potentials"}, "values": {"sites": {"La1": {"Vzz_1e21_V_per_m2": -11.3, "asymmetry": 0.61, "Vzz_axis": "at 74° to its shortest bond (to O)", "isotope": "139La", "quadrupole_coupling_size_MHz": 56.4, "highest_NQR_line_MHz": 11.6}, "La2": {"Vzz_1e21_V_per_m2": -9.53, "asymmetry": 0.75, "Vzz_axis": "at 45° to its shortest bond (to O)", "isotope": "139La", "quadrupole_coupling_size_MHz": 47.5, "highest_NQR_line_MHz": 9.56}, "Te1": {"Vzz_1e21_V_per_m2": -50.7, "asymmetry": 0.39}, "Te2": {"Vzz_1e21_V_per_m2": -49.7, "asymmetry": 0.53}, "Te3": {"Vzz_1e21_V_per_m2": -47.2, "asymmetry": 0.13}, "Te4": {"Vzz_1e21_V_per_m2": -48.0, "asymmetry": 0.27}, "Te5": {"Vzz_1e21_V_per_m2": -53.4, "asymmetry": 0.46}, "O1": {"Vzz_1e21_V_per_m2": 8.63, "asymmetry": 0.32, "isotope": "17O", "quadrupole_coupling_size_MHz": 5.34, "highest_NQR_line_MHz": 1.57}, "O2": {"Vzz_1e21_V_per_m2": 10.8, "asymmetry": 0.11, "isotope": "17O", "quadrupole_coupling_size_MHz": 6.69, "highest_NQR_line_MHz": 2.0}, "O3": {"Vzz_1e21_V_per_m2": 13.4, "asymmetry": 0.51, "isotope": "17O", "quadrupole_coupling_size_MHz": 8.31, "highest_NQR_line_MHz": 2.38}, "O4": {"Vzz_1e21_V_per_m2": 10.7, "asymmetry": 0.25, "isotope": "17O", "quadrupole_coupling_size_MHz": 6.64, "highest_NQR_line_MHz": 1.97}, "O5": {"Vzz_1e21_V_per_m2": 10.5, "asymmetry": 0.18, "isotope": "17O", "quadrupole_coupling_size_MHz": 6.51, "highest_NQR_line_MHz": 1.94}, "O6": {"Vzz_1e21_V_per_m2": 9.63, "asymmetry": 0.1, "isotope": "17O", "quadrupole_coupling_size_MHz": 5.96, "highest_NQR_line_MHz": 1.79}, "O7": {"Vzz_1e21_V_per_m2": 10.6, "asymmetry": 0.15, "isotope": "17O", "quadrupole_coupling_size_MHz": 6.54, "highest_NQR_line_MHz": 1.95}, "O8": {"Vzz_1e21_V_per_m2": 11.1, "asymmetry": 0.11, "isotope": "17O", "quadrupole_coupling_size_MHz": 6.88, "highest_NQR_line_MHz": 2.06}, "O9": {"Vzz_1e21_V_per_m2": 10.2, "asymmetry": 0.17, "isotope": "17O", "quadrupole_coupling_size_MHz": 6.34, "highest_NQR_line_MHz": 1.89}, "O10": {"Vzz_1e21_V_per_m2": 11.3, "asymmetry": 0.32, "isotope": "17O", "quadrupole_coupling_size_MHz": 7.01, "highest_NQR_line_MHz": 2.06}, "O11": {"Vzz_1e21_V_per_m2": 11.1, "asymmetry": 0.27, "isotope": "17O", "quadrupole_coupling_size_MHz": 6.9, "highest_NQR_line_MHz": 2.04}, "O12": {"Vzz_1e21_V_per_m2": 11.2, "asymmetry": 0.07, "isotope": "17O", "quadrupole_coupling_size_MHz": 6.9, "highest_NQR_line_MHz": 2.07}, "O13": {"Vzz_1e21_V_per_m2": 11.6, "asymmetry": 0.32, "isotope": "17O", "quadrupole_coupling_size_MHz": 7.19, "highest_NQR_line_MHz": 2.12}}}, "ground_state": {"method": "r²SCAN+rVV10", "program": "dft", "energy_above_hull_meV_per_atom": 15, "magnetic_order": "none"}, "run_times": {"this_property": ["r²SCAN+rVV10 single point with electric field gradients (40 atoms, 60 k-points): 37 s on 16 vCPUs (AMD EPYC)."]}}